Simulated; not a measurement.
{"formula": "Na3Pm2YSe6", "space_group": "C2/m", "property": "relaxed structure and formation energy", "method": {"name": "r²SCAN+rVV10", "program": "our DFT code"}, "notes": ["A learned potential took the relaxation's first steps, and DFT finished it. No distortion of lower symmetry was looked for, except any that an order of spins or orbitals brings, so the crystal may be unstable against one.", "The hull is built from a list of measured and predicted phases of these elements, in the same method. Most of those were relaxed by a learned potential and then loosely by DFT, which in a few left the potential's cell as it was.", "The density takes Pm's mass number as 145.", "A label such as Na1 counts that element's sites, in the structure's order.", "The formation energy is relative to bcc Na, double hcp Pm, hcp Y (ferromagnetic in r²SCAN+rVV10, unlike the real metal; the moments lower that metal by about 40 meV per Y atom) and trigonal Se.", "Our list of phases has no other structure of this formula, so none was compared.", "Pm is calculated as trivalent, with its 4f electrons held in the core, so their moment and levels are left out. Its PAW file is pslibrary's, regenerated with an added f projector that was set by agreement with VASP.", "Holding 4f in the core leaves false steps in formation energy from one lanthanide to the next. The energy above the hull mostly cancels these steps. A frozen 4f shell overstates the lanthanides' contraction. In our r²SCAN tests against measured cells, insulators' volumes were typically 2% too large with Pr or Nd and 1 to 2% too small with Dy to Tm, against 0.5% too large with Y, La or Lu.", "Promethium has no stable isotope, so this crystal is radioactive.", "The gap in r²SCAN+rVV10 is usually too narrow, but the 4f levels that are left out, above all Pr's and Tb's, can really lie inside a wide gap, and make the real one narrower still."], "structure": {"cell": {"a": 7.244, "b": 12.549, "c": 7.286, "beta": 109.36}, "sites": [["Na", "2a", 0, 0, 0], ["Na", "4g", 0, 0.3326, 0], ["Pm", "4h", 0, 0.1665, 0.5], ["Y", "2d", 0, 0.5, 0.5], ["Se", "4i", 0.2517, 0, 0.7367], ["Se", "8j", 0.2427, 0.3363, 0.7371]], "relaxed_in": "r²SCAN+rVV10", "before_relaxation": {"source": "a calculated one from the Alexandria database", "space_group": "C2/m", "cell": {"a": 7.309, "b": 12.661, "c": 7.424, "beta": 109.17}, "sites": [["Na", "2a", 0, 0, 0], ["Na", "4g", 0, 0.3328, 0], ["Pm", "4h", 0, 0.1665, 0.5], ["Y", "2d", 0, 0.5, 0.5], ["Se", "4i", 0.2502, 0, 0.7327], ["Se", "8j", 0.2415, 0.3362, 0.7334]]}}, "values": {"formation_energy_eV_per_atom": -1.976, "energy_above_hull_meV_per_atom": 2, "band_gap_eV": 2.12, "gap_is_direct": false, "least_direct_gap_eV": 2.51, "density_g_per_cm3": 4.9, "volume_Å3_per_atom": 26.04, "magnetic_order_without_4f_moments": "none", "dimensions_of_bonding": 3, "is_polar": false, "nearest_neighbours_Å": {"Y–Se": 2.87, "Pm–Se": 2.93, "Na–Se": 3.0}, "neighbours": {"Na1": "6 Se (4 at 3.00 and 2 at 3.05 Å) [NaSe₆ octahedron, angles 86 to 94°]", "Na2": "6 Se (2 at 3.00, 2 at 3.01 and 2 at 3.04 Å) [NaSe₆ octahedron, angles 86 to 93°]", "Pm": "6 Se at 2.93 Å [PmSe₆ octahedron]", "Y": "6 Se (2 at 2.87 and 4 at 2.88 Å) [YSe₆ octahedron]", "Se1": "1 Y at 2.87 Å, 2 Pm at 2.93 Å and 3 Na (2 at 3.01 and 1 at 3.05 Å)", "Se2": "1 Y at 2.88 Å, 2 Pm at 2.93 Å and 3 Na (2 at 3.00 and 1 at 3.04 Å)"}, "lowest_mixture_of_other_formulas": [{"formula": "NaPmSe2", "space_group": "R-3m", "share_of_atoms": 0.667, "formation_energy_eV_per_atom": -1.969, "structure_is_by_analogy": true}, {"formula": "NaYSe2", "space_group": "R-3m", "share_of_atoms": 0.333, "formation_energy_eV_per_atom": -1.995, "structure_is_from": "the Materials Project"}], "energy_above_that_mixture_meV_per_atom": 2}, "notes_on_the_results": {"notes": ["Through its 6 Se, each Na shares edges with 6 Na, 4 Pm and 2 Y, and corners with 4 Pm and 2 Y. Through its 6 Se, Pm shares edges with 6 Na, 3 Pm and 3 Y, and corners with 6 Na. Through its 6 Se, Y shares edges with 6 Na and 6 Pm, and corners with 6 Na.", "No moments survive from a start with parallel spins.", "The band gap is indirect, from Γ to the zone-boundary point k = (0, 1, 0). The least direct gap lies at the zone-boundary point k = (0.5, 0.5, −0.5). Here k is in the reciprocal axes of the conventional cell."], "on_the_method": {"known_error": "On compounds with a large volume per atom in our tests, it missed measured formation enthalpies by 0.06 eV per atom and volumes by 1.7% on average. Its competing phases and elements may have used any of our builds. Put on one zero, their energies agreed within 0.13 meV per atom in nine of ten, but about one magnetic run in fifty ended in another state."}}, "run_times": {"relaxation_and_ground_state": ["The learned potential PET-OMat, first guess at the structure, which DFT may not use (12 atoms): 14 s on 4 vCPUs (AMD EPYC).", "Our DFT code, r²SCAN+rVV10 single point (12 atoms, 40 k-points, spin-polarised): 25 s on 4 vCPUs (Intel Xeon).", "Our DFT code, r²SCAN+rVV10 single point (12 atoms, 5×5×5 k-mesh): 10 s on 16 vCPUs (Intel Xeon).", "Our DFT code, r²SCAN+rVV10 relaxation (12 atoms, 40 k-points, 5 steps): 13 s on 16 vCPUs (Intel Xeon).", "Our DFT code, r²SCAN+rVV10 single point with band energies, 2 runs (12 atoms, 36 k-points): 12 s (bands at 48 k-points) and 15 s (bands at 79 k-points) on 16 vCPUs (Intel Xeon).", "Our DFT code, r²SCAN+rVV10 single point with band energies (12 atoms, 36 k-points, bands at 15 k-points): 23 s on 4 vCPUs (Intel Xeon).", "Together these used 17 vCPU-minutes."]}}